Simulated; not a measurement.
{"formula": "BaSrFe4O8", "space_group": "Cmc2_1", "property": "band gap", "method": {"name": "HSE06, without phonons or spin–orbit coupling", "program": "dft", "known_error": "In our tests on 44 magnetic insulators of 3d metals, HSE06 missed the measured gap, mostly an edge of absorption, by 0.7 eV on average, and was usually too wide."}, "notes": ["Whether the gap is direct is judged in the zone of the magnetic cell, which is twice as large as the crystal's primitive cell and folds its bands.", "Excitations within a partly filled d shell can absorb light far below this gap.", "The remaining notes are on the crystal's structure and ground state.", "r²SCAN+U can choose the wrong magnetic order, or give one to a crystal that really has none."], "values": {"band_gap_eV": 4.53, "gap_type": "direct", "least_direct_gap_eV": 4.53, "sizes_of_the_largest_moments_within_atomic_spheres_μB": {"Fe": 3.72}}, "structure": {"cell": {"a": 8.167, "b": 18.859, "c": 5.389}, "sites": [["Ba", "4a", 0, 0.1151, 0], ["Sr", "4a", 0, 0.3684, 0.4679], ["Fe", "8b", 0.2159, 0.2094, 0.4721], ["Fe", "8b", 0.2302, 0.0434, 0.4903], ["O", "4a", 0, 0.046, 0.4862], ["O", "4a", 0, 0.2136, 0.3772], ["O", "8b", 0.1988, 0.3738, 0.8323], ["O", "8b", 0.209, 0.4602, 0.3243], ["O", "8b", 0.222, 0.2054, 0.8195]], "relaxed_in": "r²SCAN+U (U = 2.5 eV on Fe)", "starting_structure": "a calculated one from the Alexandria database"}, "ground_state": {"method": "r²SCAN+U", "program": "dft", "energy_above_hull_meV_per_atom": 13, "band_gap_eV": 3.46, "magnetic_order": "antiferromagnetic"}, "notes_on_the_results": {"notes": ["The remaining notes are on the crystal's structure and ground state.", "The crystal lies 13 meV per atom above another structure of this formula, a measured one (COD 2106662) in space group P-31m."]}, "run_times": {"this_property": ["HSE06 single point with band energies (56 atoms, 8 k-points, bands at 4 k-points, spin-polarised): 1.7 min on 32 vCPUs (AMD EPYC)."]}}